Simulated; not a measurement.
{"film": "amorphous Ta₃N₅", "guest": "Ca", "method": "Plane-wave PAW DFT in our DFT code, at Γ, in fixed periodic cells with one added atom of the guest. Many starts were proposed by a learned potential, and r²SCAN found every structure here, with a cutoff of 330 eV, coarse grids and a held total spin. Energies are single points at those structures, with a free spin and the program's search for lower electronic states, in r²SCAN, r²SCAN+rVV10 and PBEsol at 570 eV, and in HSE06 and DD-PBE0 at 510 eV. (The cutoffs are smooth, and the program's warnings quote their upper ends, 10% higher.) Another method may prefer another site, spin or path than r²SCAN's. DD-PBE0 is PBE0 with 1/ε∞ of exact exchange, here 0.11. A full shell with a wide gap was tested for a magnetic state only in r²SCAN. There is no spin–orbit coupling, and no thermal or zero-point term. A cell's highest filled and lowest empty Kohn–Sham levels are given where they lie at the guest, shifted for its images, which can put them outside the gap.", "cells": "The film is modelled by 5 periodic cells, with no surface, which were chosen from 8 for a low energy and a wide gap. They were quenched from the melt, with springs to keep hot anions from pairing: 3 by the learned potential NEP89, under 1 GPa, at a median of about 40 K/ps and 2 by the learned potential PET-MAD-S 1.6 at a median of about 300 K/ps. The learned potential PET-MAD-S 1.6 then annealed each briefly and kept whichever of 230 or more local disturbances lowered it, and r²SCAN+rVV10 relaxed it to zero stress. This record uses 2 of them.", "check_against_measurements": "We found no measured energy of solution or charge level to check these against. Ten ions' bonds in silica, two silicate glasses and As₂Se₃ were a mean of 3.7% from those in X-ray absorption, and mostly too long, which missed our mark of 3%. The measured ions have compensating charges nearby, which these lack, and six are in a glass of another composition.", "known_errors": "Cells scatter by a median 0.14 eV, and in 10 trials another seed's first search moved the stablest energy by a mean of 0.15 eV (each about 6% of a typical one), and at worst by 0.65 eV. In cells four times as large, 9 energies at charge +1 moved by a mean of 0.02 eV (about 1%), 16 at +2 by 0.10 eV (2%), and 10 at higher charges by 0.25 eV (5%), and at worst by 0.53 eV. About a tenth of charged sites have a potential that is centred away from the guest, and can be further off. VASP's r²SCAN, at the same structures, differed from 21 energies of solution by a mean of 0.04 eV (1.5%). A search twice as hard found a site over 0.1 eV lower for 16 of 81 charges, and ended that much higher for 3. Real films have rarer and deeper sites, and other defects, than a few small cells do, and their density may differ.", "film_alone": {"atoms_in_a_cell": {"N": 70, "Ta": 42}, "density_g_per_cm3": 10.28, "r²SCAN_permittivity_at_Γ_as_a_median_of_three_cells": {"static": 42.15, "optical": 8.98}, "gap_at_Γ_eV": {"r²SCAN": 1.71, "r²SCAN+rVV10": 1.7, "PBEsol": 1.41, "HSE06": 2.33, "DD-PBE0": 2.14}}, "definitions": "An energy of solution is that of moving one atom from its own crystal (fcc Ca, relaxed in each semilocal method on a dense mesh), or from the vacuum, to the lowest site found in a cell. Any electrons go to or from the middle of that method's gap. A real contact sets another Fermi level, and each eV higher adds the charge × 1 eV, so a negative energy needn't mean that the metal dissolves. A charge is the whole cell's, and needn't be the guest's oxidation state. Its images are corrected by Kumagai and Oba's scheme. Charges from 0 to +2 were tried. A learned potential relaxed over 100 starts in a cell, in its voids and its bonds, and at each charge r²SCAN relaxed the lowest few and some others. The guest replaces no atom, so a slow reaction with the film could end lower. A charge has values only if r²SCAN leaves no loose electron, hole or spin in the film in at least half of the cells, though the film's own bonds may take up or give a pair of electrons. A level under 0 or over the gap lies in a band. Two of the film's atoms count as bonded up to 0.33 Å over their covalent radii's sum, unless both are Si, Ge, B or P and they share two or more N, O or C neighbours. A bond is listed as broken or made only if their distance also changes by over 0.5 Å, and a metal's contacts with metals, Si or Ge aren't listed.", "stablest_charge_at_mid-gap": {"r²SCAN": "+2", "r²SCAN+rVV10": "+2", "PBEsol": "+2", "HSE06": "+2", "DD-PBE0": "+2"}, "its_mean_energy_of_solution_eV": {"from_its_crystal": {"r²SCAN": -5.03, "r²SCAN+rVV10": -5.31, "PBEsol": -5.04}, "from_the_free_atom": {"r²SCAN": -7.14, "r²SCAN+rVV10": -7.55, "PBEsol": -7.14, "HSE06": -6.93, "DD-PBE0": -6.67}}, "methods_agree_on": {"the_sign_from_its_crystal": true, "the_sign_from_the_free_atom": true}, "by_charge": {"+2": {"mean_from_its_crystal_eV": {"r²SCAN": -5.03, "r²SCAN+rVV10": -5.31, "PBEsol": -5.04}, "mean_from_the_free_atom_eV": {"r²SCAN": -7.14, "r²SCAN+rVV10": -7.55, "PBEsol": -7.14, "HSE06": -6.93, "DD-PBE0": -6.67}, "r²SCAN_lowest_sites": {"cell 1": {"from_its_crystal_eV": -5.12, "charge_correction_in_that_eV": 0.32, "film's_bonds_changed": "none", "neighbours_Å": "N 2.35, N 2.37, N 2.44, N 2.48, N 2.68, N 3.00", "guest's_Bader_charge_e": 1.56, "cell's_moment_μB": 0, "atoms_within_3.6_Å_of_the_guest_xyz": "N 1.85 0.02 -1.44; N -0.43 -1.89 1.36; N -1.70 1.14 -1.33; N 1.22 2.11 0.46; N -2.24 0.31 1.45; N -2.37 -1.52 -1.06; Ta -3.06 0.14 -0.33; N 2.24 0.06 2.45; Ta 2.53 1.98 -1.09; Ta -1.41 -1.11 2.90"}, "cell 2": {"from_its_crystal_eV": -4.95, "charge_correction_in_that_eV": 0.23, "film's_bonds_changed": {"broken": {"Ta–N": 2}, "made": {"Ta–N": 4}}, "neighbours_Å": "N 2.32, N 2.46, N 2.51, N 2.61, N 2.67, N 2.88", "guest's_Bader_charge_e": 1.58, "cell's_moment_μB": 0, "atoms_within_3.6_Å_of_the_guest_xyz": "N 0.92 1.01 1.88; N -0.17 2.39 -0.57; N 2.00 -1.41 0.56; N -2.57 0.17 -0.41; N -1.07 -2.35 -0.67; N -1.82 -0.72 2.10; N 2.81 1.35 -0.20; Ta -2.60 -1.72 0.62; Ta 2.82 0.43 1.62; N 0.71 0.86 -3.11; N 0.65 -1.27 3.01; Ta 0.07 2.88 1.71; Ta -0.69 2.26 -2.38; N 1.20 -2.08 -2.38; Ta 0.81 -3.22 -0.82; N -1.88 2.05 2.11"}}}}, "charges_with_no_value": {"0": "In r²SCAN an electron lies in the film, away from the guest, in most or all of the cells.", "+1": "In r²SCAN an electron lies in the film, away from the guest, in most or all of the cells."}, "run_times": ["the guest's starting places, by geometry alone, 2 runs: 9 to 10 s each on 4 vCPUs (Intel Xeon).", "relaxations with a learned potential, and not DFT, 12 runs (113 atoms): 6 to 22 s each on one shared H100.", "relaxations at each charge, in r²SCAN at the searches' cutoff, in our DFT code, 2 runs (113 atoms): 1,948 to 2,578 s each on 8 vCPUs (Intel Xeon).", "single points in r²SCAN, then r²SCAN+rVV10, then PBEsol, with the search for lower states, in our DFT code, 4 runs (112 to 113 atoms): 168 to 259 s each on 8 vCPUs (AMD EPYC, AMD EPYC 9755, Intel Xeon).", "single points in HSE06, then DD-PBE0, with the search for lower states, in our DFT code, 2 runs (112 atoms): 21 to 22 s each on one H200.", "single points in HSE06, then DD-PBE0, with the search for lower states, in our DFT code, 2 runs (113 atoms): 18 s each on one H100.", "relaxations of the film with the guest taken out, in r²SCAN at the searches' cutoff, in our DFT code, 2 runs (112 atoms): 72 to 75 s each on 4 vCPUs (AMD EPYC 9755).", "relaxations at each charge, in r²SCAN at the searches' cutoff, in our DFT code: 2 s on 4 vCPUs (AMD EPYC 9755).", "single points in r²SCAN, with the search for lower states, in our DFT code (112 atoms): 156 s on 8 vCPUs (AMD EPYC 9755).", "the free atom in r²SCAN, in our DFT code (1 atoms): 54 s on 8 vCPUs (AMD EPYC).", "the free atom in r²SCAN+rVV10, in our DFT code (1 atoms): 56 s on 8 vCPUs (AMD EPYC).", "the free atom in PBEsol, in our DFT code (1 atoms): 7 s on 8 vCPUs (AMD EPYC).", "the free atom in HSE06, in our DFT code (1 atoms): 33 s on 8 vCPUs (AMD EPYC).", "the free atom in DD-PBE0, in our DFT code (1 atoms): 72 s on 8 vCPUs (Intel Xeon).", "the guest's own crystal, relaxed in r²SCAN, in our DFT code (1 atoms): 35 s on 8 vCPUs (AMD EPYC).", "the guest's own crystal, relaxed in r²SCAN+rVV10, in our DFT code (1 atoms): 47 s on 8 vCPUs (AMD EPYC).", "the guest's own crystal, relaxed in PBEsol, in our DFT code (1 atoms): 14 s on 8 vCPUs (AMD EPYC)."]}